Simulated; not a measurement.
{"formula": "Cs2HgZn2Cl6", "space_group": "P-1", "property": "Bader charges", "method": {"name": "r²SCAN+rVV10, with Bader's analysis of the density", "program": "our DFT code", "known_error": "In our tests on over 100 crystals, our DFT code's and VASP's mean charges of an element differed by 0.01 e in the median, and by about 0.3 e at most, in perchlorates, where our DFT code's match a calculation with all the electrons."}, "notes": ["A Bader charge is not an oxidation state: in a salt it's usually smaller, and in an alloy it also counts how the atoms share the space.", "Our own script averages the atoms' charges, and gives any maximum of the density on a bond between two like atoms of a non-metal or metalloid to those atoms.", "The values leave out spin–orbit coupling.", "The remaining notes are on the crystal's structure and ground state.", "The gap of a halide in r²SCAN+rVV10 is typically 25 to 35% too narrow, by our tests."], "caution": "The crystal's structure or ground state is in some doubt; see the notes after the results.", "values": {"mean_charges_e": {"Cs": 0.88, "Hg": 0.01, "Zn": 1.15, "Cl": -0.68}, "mean_basin_volumes_Å3": {"Cs": 37.9, "Hg": 45.4, "Zn": 12.5, "Cl": 32.8}}, "structure": {"cell": {"a": 6.286, "b": 8.603, "c": 7.288, "alpha": 93.58, "beta": 101.59, "gamma": 105.57}, "sites": [["Cs", "2i", 0.4364, 0.7656, 0.2337], ["Hg", "1a", 0, 0, 0], ["Zn", "2i", 0.172, 0.5678, 0.6946], ["Cl", "2i", 0.1942, 0.4151, 0.4238], ["Cl", "2i", 0.1794, 0.4026, 0.9143], ["Cl", "2i", 0.41, 0.8158, 0.7403]], "relaxed_in": "r²SCAN+rVV10", "starting_structure": "a calculated one from the Alexandria database"}, "ground_state": {"method": "r²SCAN+rVV10", "program": "our DFT code", "energy_above_hull_meV_per_atom": 84, "magnetic_order": "none"}, "notes_on_the_results": {"notes": ["The basins leave out 7% of the cell, where the density is under 0.001 electrons per bohr³.", "The remaining notes are on the crystal's structure and ground state.", "The crystal's relaxation moved far from the starting structure.", "Started from a learned potential's guess instead, DFT relaxes the crystal into another form, with space group P-1 and 30.08 Å³ per atom, which is 22 meV per atom lower, and which the energy above the hull doesn't count."]}, "run_times": {"this_property": ["Our DFT code, r²SCAN+rVV10 single point with Bader charges (11 atoms, 120 k-points): 9 s on 16 vCPUs (AMD EPYC)."]}}